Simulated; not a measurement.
{"formula": "BaPd3Au2", "space_group": "P6/mmm", "property": "Mössbauer parameters", "of": {"nucleus": "197Au"}, "method": {"name": "r²SCAN", "program": "dft", "known_error": "Those of linear gold(I) were 11 to 38% too small, and those of square-planar gold(III) up to 1.9 mm/s off, most of all where the measured one is near zero."}, "notes": ["Spin–orbit coupling is left out, which can move the gradients at and beside Au. In our tests it moved some heavy elements' by next to nothing, and Bi's in Bi₂Se₃ by over half.", "The line was fitted to shifts from −1.47 to +2.45 mm/s, so one outside that range may be further off."], "structure": {"cell": {"a": 5.671, "c": 4.42}, "sites": [["Ba", "1a", 0, 0, 0], ["Pd", "3g", 0.5, 0, 0.5], ["Au", "2c", "1/3", "2/3", 0]], "relaxed_in": "r²SCAN", "starting_structure": "a calculated one from the Open Quantum Materials Database"}, "values": {"sites": {"Au": {"isomer_shift_mm_per_s": null, "quadrupole_splitting_mm_per_s": -3.02, "Vzz_1e21_V_per_m2": -28.4, "asymmetry": 0, "Vzz_axis": "along c"}}}, "ground_state": {"method": "r²SCAN", "program": "dft", "energy_above_hull_meV_per_atom": 0, "magnetic_order": "none"}, "notes_on_the_results": {"notes": ["The parameters are for atoms at rest. Velocities are for the γ ray of 77.3 keV. The splitting has the sign of eQVzz, for the ground level's tabulated quadrupole moment Q of +547 mb (Stone, IAEA, INDC(NDS)-0833, 2021).", "At Au the isomer shift comes out as +3.70 mm/s.", "By Löwdin's projections in the DFT code, Au's d orbitals hold 9.70 electrons, and dxy + dx²−y² − (dxz + dyz)/2 − dz² is +0.05, with z along the axis of Vzz. These counts move charge from anions to cations, so they compare only between sites with like neighbours, and to about 0.03 electron. A positive imbalance makes Vzz more positive, but uneven p orbitals, which aren't counted, often outweigh it.", "The isomer shift is against a source in Pt, from the density at the nucleus by a straight line that is fitted to the measured shifts of 12 sites. It misses those by nearly a fifth of their range, so the shift isn't given as a value."]}, "run_times": {"this_property": ["r²SCAN single point with electric field gradients (6 atoms, 4,275 k-points): 1.7 min on 4 vCPUs (Intel Xeon).", "r²SCAN single point with electric field gradients on a coarser k-mesh as a check (6 atoms, 1,815 k-points): 16 s on 4 vCPUs (Intel Xeon).", "r²SCAN single point (6 atoms, 891 k-points): 17 s on 4 vCPUs (AMD EPYC).", "Together these used 8.9 vCPU-minutes."]}}